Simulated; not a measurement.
{"material": "amorphous Ge₂₅Te₃₈Se₃₇", "family": "selector and phase-change alloys", "design": {"base": "Te", "second": "Ge", "second_percent": 25, "third": "Se", "third_percent": 37, "fourth": null, "fourth_percent": 0}, "nominal_atomic_percent": {"Ge": 25.0, "Se": 37.0, "Te": 38.0}, "method": "One cell of this glass, which learned potentials quenched from the melt and DFT then relaxed. One cell's values scatter about the glass's. The melts were cooled under a load, which was chosen to bring six trial glasses near their measured densities. So fast a quench leaves more disorder than a real glass has, and the composition may really crystallise or unmix. VASP then calculated the cells in r²SCAN+rVV10 at one k-point, without spin. A cell counts as relaxed if no force is over 0.15 eV/Å. A learned potential proposes how the ions follow a strain or a field, and directions in which it slides are pinned. That can leave one cell's modulus a fifth too high. The moduli are Voigt's averages, an upper bound. Neighbours are counted within 0.4 Å of the sum of their covalent radii but not across four-membered rings, and their means are over the atoms. The mean bond length averages each kind of bond's median. The formation energy is from the elements' crystals and molecules, whose runs had their own cutoff and k-meshes, with no correction. The electrons' responses are plain r²SCAN's. The spectrum is of independent electrons on a finer mesh, with the empty bands raised by HSE06's shift. Tauc's line is fitted where α is 100,000 to 400,000 per cm. The index is at 1550 nm, from that spectrum alone. The index leaves out the defects' absorption, below the Tauc gap or under 0.25 eV in r²SCAN. A nearly gapless cell's index can be a fifth from the others'.", "check_against_measurements": {"summary": "Against measurements on chalcogenide films and glasses, this method's mean error, and its root-mean-square error in a change, were: density 3% low and 4% (32 cases, and 1 with no value); Young's modulus 14% low and 20% (32 cases); index 7% high and 11% (18 cases); dielectric constant κ 4% high and 24% (8 cases, and 2 with no value); Tauc gap 22% low and 29% (27 cases). Over amorphous materials of all sorts, they were 1% high and 2% for 50 bond lengths, and 1% high and 13% for 53 coordination numbers. Between like materials the Tauc gap did no better than predicting no change. There were too few cases to judge dielectric constant κ. No formation energy or thermal conductivity was compared.", "properties": {"density": {"bar": "met", "least_change_taken_as_resolved": "10%"}, "Young's modulus": {"bar": "missed, with an error in a change of 20%, against a bar of 13% and 44% for predicting no change", "least_change_taken_as_resolved": "22%"}, "refractive index": {"bar": "missed, with an error in a change of 11%, against a bar of 3.5% and 22% for predicting no change", "least_change_taken_as_resolved": "13%"}, "mean bond length": {"bar": "missed, with an error in a change of 2.7% among films, against a bar of 2% and 22% for predicting no change", "least_change_taken_as_resolved": "4%"}, "mean coordination number": {"bar": "missed, with an error in a change of 13% (15% among films), against a bar of 10% and 69% for predicting no change", "least_change_taken_as_resolved": "17%"}}, "failed": {"Tauc gap, between like materials": "an error in a change of 29%, against a bar of 9% and 24% for predicting no change"}}, "atoms_in_the_cell": {"Ge": 25, "Se": 37, "Te": 38}, "density_g_per_cm3": 4.749, "youngs_modulus_gpa": 18.056, "mean_coordination": 2.54, "mean_bond_length_angstrom": 2.515, "formation_energy_ev_per_atom": -0.077, "refractive_index": 3.111, "tauc_gap_ev": 1.055, "bulk_modulus_gpa": 13.059, "shear_modulus_gpa": 7.111, "hse06_gap_between_levels_at_gamma_ev": 1.132, "failures": ["It gave no response to a field. The electrons didn't reach self-consistency."], "structure_from_the_learned_potential": {"cubic_cell_side_angstrom": 14.87, "positions_angstrom": {"Ge": [[13.981, 11.241, 11.336], [13.009, 2.705, 6.444], [8.465, 5.659, 7.392], [3.576, 9.791, 3.55], [3.4, 3.114, 8.016], [5.164, 1.461, 6.188], [7.21, 2.31, 3.31], [9.568, 6.026, 10.534], [9.612, 3.247, 1.031], [5.728, 8.038, 5.858], [5.835, 14.122, 12.473], [4.864, 11.284, 7.132], [11.187, 11.173, 5.011], [10.939, 3.445, 9.486], [8.88, 8.316, 4.16], [2.202, 5.175, 10.686], [6.95, 14.013, 8.535], [3.654, 10.757, 11.491], [3.332, 3.751, 13.998], [11.803, 3.21, 13.079], [4.569, 7.792, 11.89], [0.377, 4.499, 7.663], [9.307, 5.272, 3.642], [10.505, 13.101, 7.768], [2.177, 11.247, 9.524]], "Se": [[12.155, 2.069, 10.989], [9.47, 3.074, 13.552], [7.289, 3.729, 1.404], [7.549, 9.576, 5.649], [11.361, 9.467, 6.666], [10.175, 6.689, 5.398], [0.098, 5.698, 9.689], [4.472, 7.66, 3.903], [10.973, 4.973, 1.96], [14.734, 2.183, 7.987], [2.552, 4.983, 6.839], [5.78, 3.012, 7.885], [10.838, 2.358, 7.387], [9.19, 14.467, 9.193], [2.556, 2.857, 10.217], [9.606, 12.864, 5.576], [4.212, 6.294, 10.049], [6.709, 14.561, 6.195], [2.386, 1.5, 13.997], [13.257, 12.258, 4.594], [6.809, 11.65, 8.476], [7.731, 6.81, 2.734], [8.711, 3.782, 10.282], [2.558, 8.905, 12.55], [11.588, 5.717, 9.298], [12.596, 14.247, 7.863], [13.536, 5.023, 6.114], [6.22, 5.842, 6.35], [12.821, 1.445, 4.453], [3.126, 12.692, 7.887], [4.33, 9.016, 7.531], [8.664, 3.351, 4.897], [2.902, 1.128, 6.815], [5.715, 9.685, 11.01], [0.484, 12.799, 10.208], [10.443, 1.334, 2.102], [4.943, 2.31, 3.997]], "Te": [[3.288, 9.828, 0.985], [10.466, 9.925, 2.85], [0.414, 0.788, 3.735], [12.885, 9.092, 14.282], [1.145, 10.341, 4.32], [8.13, 14.867, 2.486], [5.638, 13.538, 1.477], [1.12, 9.105, 8.505], [10.803, 9.493, 12.36], [13.849, 8.894, 10.258], [2.612, 13.406, 4.512], [1.645, 5.548, 13.173], [13.182, 1.872, 0.052], [5.909, 6.848, 13.937], [3.689, 4.65, 1.559], [5.886, 9.393, 0.253], [5.865, 1.114, 14.343], [0.189, 1.736, 12.809], [5.567, 3.55, 12.699], [14.764, 6.801, 2.169], [8.107, 12.751, 12.448], [14.462, 14.15, 1.591], [5.679, 0.639, 10.244], [11.258, 12.782, 0.782], [2.898, 14.089, 1.833], [14.097, 12.378, 7.024], [5.125, 11.794, 4.501], [8.145, 7.682, 9.255], [14.692, 11.109, 13.864], [0.219, 7.777, 4.733], [11.96, 14.235, 13.481], [1.094, 4.331, 2.375], [11.55, 12.242, 11.431], [10.046, 6.604, 13.112], [12.674, 5.694, 13.173], [10.555, 10.689, 8.764], [8.53, 11.996, 0.163], [3.662, 12.789, 13.073]]}}, "structure_relaxed_by_dft": {"cubic_cell_side_angstrom": 14.965, "positions_angstrom": {"Ge": [[14.018, 11.341, 11.4], [13.206, 2.884, 6.568], [8.385, 5.703, 7.369], [3.525, 10.0, 3.643], [3.513, 3.118, 8.286], [5.214, 1.54, 6.311], [7.422, 1.753, 3.491], [9.583, 6.176, 10.531], [9.593, 3.111, 1.033], [5.638, 8.072, 5.851], [5.881, 13.799, 12.483], [4.867, 11.367, 7.279], [11.04, 11.179, 4.934], [11.112, 3.605, 9.543], [8.733, 8.274, 4.072], [2.174, 5.127, 10.928], [7.039, 14.069, 8.6], [3.452, 10.669, 11.608], [3.437, 3.794, 14.233], [11.955, 3.238, 13.205], [4.435, 7.737, 11.967], [0.445, 4.564, 7.922], [9.205, 5.174, 3.714], [10.567, 13.106, 7.802], [2.057, 11.244, 9.605]], "Se": [[12.354, 2.238, 11.043], [9.606, 3.018, 13.637], [7.288, 3.298, 1.512], [7.473, 9.569, 5.615], [11.425, 9.487, 6.542], [10.071, 6.73, 5.368], [0.048, 5.62, 9.999], [4.278, 7.79, 3.923], [10.869, 4.888, 2.014], [14.864, 2.257, 8.156], [2.64, 5.023, 7.148], [5.88, 3.023, 8.094], [11.006, 2.542, 7.434], [9.271, 14.479, 9.27], [2.655, 2.82, 10.477], [9.492, 12.833, 5.698], [3.956, 6.415, 10.047], [6.717, 14.667, 6.309], [2.613, 1.496, 14.022], [12.995, 12.422, 4.32], [6.855, 11.698, 8.541], [7.604, 6.676, 2.728], [8.88, 3.866, 10.342], [2.483, 8.829, 12.789], [11.656, 5.917, 9.376], [12.58, 14.374, 7.661], [13.747, 5.224, 6.383], [6.138, 5.873, 6.314], [13.305, 1.666, 4.575], [3.13, 12.75, 8.067], [4.298, 9.1, 7.557], [8.686, 3.352, 5.026], [2.983, 1.166, 7.054], [5.537, 9.664, 11.111], [0.404, 12.882, 10.236], [10.765, 1.45, 2.303], [5.076, 2.402, 4.174]], "Te": [[3.589, 10.574, 1.129], [10.181, 9.985, 2.763], [0.88, 1.282, 3.746], [12.978, 9.089, 14.214], [1.045, 10.671, 4.142], [9.639, 14.179, 1.824], [5.74, 14.219, 1.622], [0.762, 9.359, 8.369], [10.722, 9.634, 12.47], [14.174, 8.873, 10.585], [2.836, 13.746, 4.531], [1.612, 5.482, 13.422], [13.415, 1.798, 0.044], [6.028, 6.54, 13.677], [3.791, 4.577, 1.726], [6.039, 9.465, 0.536], [6.251, 0.682, 14.323], [0.362, 1.67, 12.913], [5.601, 3.987, 12.778], [0.152, 7.195, 1.724], [7.918, 12.161, 12.404], [14.53, 14.554, 2.008], [5.711, 0.431, 10.397], [11.789, 12.866, 0.631], [2.926, 14.611, 1.87], [14.008, 12.528, 6.663], [5.129, 11.894, 4.644], [8.084, 7.762, 9.235], [14.624, 11.274, 13.965], [14.921, 8.149, 4.308], [12.056, 14.444, 13.389], [1.099, 4.641, 2.231], [11.543, 12.275, 11.503], [10.027, 6.696, 13.14], [12.63, 5.782, 13.187], [10.962, 10.718, 8.776], [7.94, 11.404, 0.086], [3.546, 12.796, 13.077]]}}, "run_times": ["melt and quench on a learned NEP in LAMMPS, and an anneal on PET-MAD-S 1.6, 6 runs (100 atoms): 906 to 1,123 s each on 4 vCPUs (AMD EPYC).", "r²SCAN+rVV10 relaxation in VASP, 6 runs (100 atoms): 674 to 3,241 s each on 16 vCPUs (AMD EPYC, Intel Xeon).", "r²SCAN response to a field in VASP, 2 runs (100 atoms): 2,198 to 3,777 s each on 16 vCPUs (AMD EPYC, Intel Xeon).", "r²SCAN+rVV10 force constants in VASP, 2 runs (100 atoms): 802 to 877 s each on 16 vCPUs (AMD EPYC, Intel Xeon).", "r²SCAN+rVV10 elastic constants in VASP, 6 runs (100 atoms): 788 to 1,687 s each on 16 vCPUs (AMD EPYC, Intel Xeon).", "HSE06 levels in VASP, 4 runs (100 atoms): 249 to 270 s each on 16 vCPUs (AMD EPYC, Intel Xeon).", "r²SCAN optical spectrum in VASP, 4 runs (100 atoms): 708 to 762 s each on 16 vCPUs (AMD EPYC, Intel Xeon).", "r²SCAN response to a field in VASP, with no result, 2 runs: 8,082 to 12,238 s each on 16 vCPUs (AMD EPYC)."]}